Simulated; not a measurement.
{"formula": "C26H22O10", "space_group": "P-1", "property": "effective masses", "method": {"name": "r²SCAN+rVV10 without spin–orbit coupling or phonons, as the bare bands' conductivity masses, averaged over each edge's carriers at 300 K", "program": "The DFT code and BoltzTraP2 26.3.1"}, "notes": ["A carrier's mass is the harmonic mean over directions.", "The distance to the next band is the least at one k-point, among the states within 0.1 eV of the edge.", "A density-of-states mass gives the effective density of states at 300 K, and can lie under the conductivity mass where a band isn't parabolic.", "Values are capped at 50 mₑ. A heavier mass is only rough, and the interpolation's noise can make it far too light.", "Coordinates of k are in the reciprocal axes of the conventional cell.", "The remaining notes are on the crystal's structure and ground state.", "In a crystal of molecules, the gap in r²SCAN+rVV10 was typically 35 to 45% narrower than by G₀W₀ in our tests."], "caution": "Some of these results are doubtful; see the notes after them.", "values": {"electron_mass_mₑ": 8.1, "electron_masses_by_direction_mₑ": {"along a": 3.0, "at 12° from b": 42, "at 9° from the normal to the ab plane": "over 50"}, "electron_density_of_states_mass_mₑ": 6.5, "effective_density_of_conduction_states_at_300_K_per_cm3": 4.2e+20, "conduction_bottom_at": "zone-boundary point k = (0.5, 0, 0.5)", "distance_to_the_next_conduction_band_eV": 0.57, "hole_mass_mₑ": 7.6, "hole_masses_by_direction_mₑ": {"at 6° from [110]": 3.2, "at 25° from [1−10]": 12, "normal to the ab plane": "over 50"}, "hole_density_of_states_mass_mₑ": 6.8, "effective_density_of_valence_states_at_300_K_per_cm3": 4.5e+20, "valence_top_at": "zone-boundary point k = (0.5, 0.5, 0)", "distance_to_the_next_valence_band_eV": 0.09}, "structure": {"cell": {"a": 5.47, "b": 9.618, "c": 11.114, "alpha": 78.72, "beta": 77.08, "gamma": 81.35}, "sites": [["C", "2i", 0.0082, 0.3709, 0.0808], ["C", "2i", 0.0843, 0.0059, 0.6955], ["C", "2i", 0.1124, 0.1941, 0.8049], ["C", "2i", 0.1219, 0.6117, 0.0159], ["C", "2i", 0.1304, 0.8228, 0.1244], ["C", "2i", 0.1307, 0.4808, 0.0971], ["C", "2i", 0.1585, 0.0106, 0.2348], ["C", "2i", 0.1715, 0.6644, 0.4553], ["C", "2i", 0.2189, 0.1082, 0.7154], ["C", "2i", 0.2474, 0.7372, 0.0249], ["C", "2i", 0.2646, 0.9259, 0.1447], ["C", "2i", 0.2839, 0.4543, 0.1951], ["C", "2i", 0.3185, 0.6337, 0.5568], ["H", "2i", 0.0204, 0.2693, 0.1426], ["H", "2i", -0.0081, 0.7255, 0.4879], ["H", "2i", 0.1308, 0.5673, 0.4311], ["H", "2i", 0.1694, 0.9388, 0.6258], ["H", "2i", 0.2192, 0.2723, 0.8216], ["H", "2i", 0.2651, 0.0898, 0.2495], ["H", "2i", 0.2712, 0.7299, 0.3731], ["H", "2i", 0.3696, 0.3207, 0.3358], ["H", "2i", 0.4064, 0.1214, 0.6601], ["H", "2i", 0.3973, 0.4961, 0.6968], ["H", "2i", 0.4531, 0.9378, 0.0903], ["O", "2i", 0.238, 0.3415, 0.2806], ["O", "2i", 0.2984, 0.5077, 0.628], ["O", "2i", 0.4418, 0.5337, 0.1944], ["O", "2i", 0.4304, 0.7708, 0.9446], ["O", "2i", 0.4465, 0.7207, 0.5734]], "relaxed_in": "r²SCAN+rVV10", "starting_structure": "a measured one from the Crystallography Open Database"}, "ground_state": {"method": "r²SCAN+rVV10", "program": "dft", "energy_above_hull_meV_per_atom": 191, "magnetic_order": "none"}, "notes_on_the_results": {"notes": ["Electrons, whose edge lies at the zone-boundary point k = (0.5, 0, 0.5): 2.98 mₑ along a, 41.5 at 12° from b and 100 at 9° from the normal to the ab plane, with a harmonic mean of 8.12. Their density-of-states mass, with all bands and valleys, is 6.53 mₑ. At the edge's own wavevector, the next band lies 0.63 eV higher. Among the states within 0.1 eV of the edge, that vertical distance falls to about 0.57 eV.", "Holes, whose edge lies at the zone-boundary point k = (0.5, 0.5, 0): 3.19 mₑ at 6° from [110], 12.4 at 25° from [1−10] and 4200 normal to the ab plane, with a harmonic mean of 7.60. Their density-of-states mass, with all bands and valleys, is 6.80 mₑ. At the edge's own wavevector, the next band lies 0.33 eV lower. Among the states within 0.1 eV of the edge, that vertical distance falls to about 0.09 eV.", "HSE06 puts the valence top at zone-boundary point k = (0.5, 0.5, 0.5), so the holes' masses may differ from these.", "The remaining notes are on the crystal's structure and ground state.", "Its volume ends 9% smaller than in the measured structure from which it began. The calculation leaves out thermal and zero-point expansion."], "on_the_method": {"known_error": "We have no test on crystals of molecules or on bands as narrow as its electrons' and holes', whose masses depend strongly on the functional, and whose real carriers often hop as small polarons."}}, "run_times": {"this_property": ["r²SCAN+rVV10 single point with band energies, 4 runs (58 atoms, 16 k-points): from 14 s (bands at 50 k-points) to 41 s (bands at 320 k-points) on 16 vCPUs (AMD EPYC), summing to 2.0 min.", "BoltzTraP2, band interpolation and Boltzmann transport (58 atoms, 5 bands, 219 irreducible k-points): 2 s on 4 vCPUs (Intel Xeon).", "Together these used 32 vCPU-minutes."]}}